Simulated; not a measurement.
{"formula": "MgCrF5", "space_group": "Immm", "property": "effective masses", "method": {"name": "r²SCAN+U without spin–orbit coupling or phonons, as the bare bands' conductivity masses, averaged over each edge's carriers at 300 K", "program": "The DFT code and BoltzTraP2 26.3.1"}, "notes": ["A carrier's mass is the harmonic mean over directions.", "The distance to the next band is the least at one k-point, among the states within 0.1 eV of the edge.", "The masses are averaged over magnetic domains.", "The moments are held in their order, which a real crystal may have lost at 300 K. Another order, even of nearly the same energy, can halve or double a heavy mass.", "These masses can depend strongly on the U, and with the same U two codes differed by a quarter in one of our tests. Real carriers in such a crystal may hop as small polarons, which are left out.", "The remaining notes are on the crystal's structure and ground state.", "In our tests on five chlorides and bromides, the gap in r²SCAN with a U was up to 1.5 eV too narrow. We have tested no fluoride, whose gap may be several eV too narrow.", "r²SCAN+U can choose the wrong magnetic order, or give one to a crystal that really has none."], "caution": "Some of these results are doubtful; see the notes after them.", "structure": {"cell": {"a": 3.699, "b": 6.268, "c": 7.553}, "sites": [["Mg", "2a", 0, 0, 0], ["Cr", "2c", 0.5, 0.5, 0], ["F", "2d", 0.5, 0, 0.5], ["F", "4h", 0, 0.3061, 0.5], ["F", "4i", 0, 0, 0.2491]], "relaxed_in": "r²SCAN+U (U = 1 eV on Cr)", "starting_structure": "a calculated one from the Alexandria database"}, "values": {"electron_mass_mₑ": 1.4, "electron_masses_by_direction_mₑ": {"along a": 0.53, "along b": 7.0, "along c": 18}, "electron_density_of_states_mass_mₑ": 3.1, "effective_density_of_conduction_states_at_300_K_per_cm3": 1.4e+20, "distance_to_the_next_conduction_band_of_its_spin_eV": 0.28, "hole_mass_mₑ": 22, "hole_masses_by_direction_mₑ": {"along c": 15, "along b": 20, "along a": 49}, "hole_density_of_states_mass_mₑ": 15, "effective_density_of_valence_states_at_300_K_per_cm3": 1.5e+21, "distance_to_the_next_valence_band_of_its_spin_eV": 0.0}, "ground_state": {"method": "r²SCAN+U", "program": "dft", "energy_above_hull_meV_per_atom": 86, "magnetic_order": "antiferromagnetic"}, "notes_on_the_results": {"notes": ["The magnetic cell is twice as large as the crystal's primitive cell. That folds the bands, so the next band can be the same one, brought from another wavevector.", "The remaining notes are on the crystal's structure and ground state.", "Another structure of this formula, one built by analogy with a form of BaCrF₅, in space group P2_12_12_1, lies 42 meV per atom below the crystal."], "on_the_method": {"known_error": "We have no test on magnets or on bands as narrow as its holes', whose masses depend strongly on the functional and the U, and whose real carriers often hop as small polarons."}}, "run_times": {"this_property": ["r²SCAN+U single point with band energies, 5 runs (14 atoms, 243 k-points, spin-polarised): from 16 s (bands at 297 k-points) to 33 s (bands at 320 k-points) on 16 vCPUs (Intel Xeon), summing to 2.0 min.", "BoltzTraP2, band interpolation and Boltzmann transport (14 atoms, 10 bands, 611 irreducible k-points): 10 s on 4 vCPUs (AMD EPYC).", "Together these used 33 vCPU-minutes."]}}